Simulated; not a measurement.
{"formula": "MnTaO4", "space_group": "P2/c", "property": "orbital make-up of the electronic states", "method": {"name": "r²SCAN+U (U = 1.7 eV on Mn), with Löwdin's projections of the states", "program": "our DFT code", "known_error": "In our tests on eleven compounds of Cr to Ni, VASP's U, which acts on other orbitals than our DFT code's, gave the d states 1 to 9 points more of the valence edge, in one made the lowest empty state another band's, and moved the d states' centre up by up to 0.4 eV and the anion's p down by up to 0.6 in the five where those were compared, while another choice of orbitals often changes a share by 10 to 60% of itself."}, "notes": ["Our DFT code projects the states on free atoms' orbitals, made orthogonal by Löwdin's method, and our own script averages over energy, so counts and shares are approximate.", "A shell's centre is the mean energy of the middle 80% of its filled states, over all its element's atoms, and its marks are the means around their 10% and 90% points. Its count includes its share of the bonds, so a formally empty shell has one too.", "What a shell has below the lowest energy that is counted, as in the 2s bands of N, O and F, is left out, so its count can be short.", "Energies are from the valence-band top, and states are counted down to −12 eV. A shell may have gaps between its marks, so its centre is a mean and needn't be a level. Weight in a distant band can pull a mark far out, and the centre too.", "The U lowers the filled states of the shell that it acts on and raises the empty ones, so these figures depend on its size.", "The shares of the highest filled and the lowest empty state are means over any states that are degenerate with them. Those within 0.3 eV can differ, since a flatter band nearby can outweigh that state.", "The rest of the states lies in shells that aren't named, such as most elements' outer s, or in no orbital, as between the atoms. Most metals' empty p shells aren't projected on, so their neighbours' counts and shares take in part of that weight.", "These states are calculated without spin–orbit coupling, which would split Ta 5d.", "The remaining notes are on the crystal's structure and ground state.", "In our tests on oxides, the gap in r²SCAN with a U missed measured ones by 0.5 eV on average, and was about as often too wide as too narrow.", "r²SCAN+U can choose the wrong magnetic order, or give one to a crystal that really has none."], "caution": "The crystal's structure or ground state is in some doubt; see the notes after the results.", "structure": {"cell": {"a": 4.653, "b": 5.695, "c": 4.977, "beta": 92.21}, "sites": [["Mn", "2e", 0, 0.1575, 0.25], ["Ta", "2f", 0.5, 0.6681, 0.25], ["O", "4g", 0.2277, 0.124, 0.5714], ["O", "4g", 0.2779, 0.3866, 0.072]], "relaxed_in": "r²SCAN+U (U = 1.7 eV on Mn)", "starting_structure": "a calculated one from the Alexandria database"}, "values": {"filled_shells": {"Mn 3d": {"electrons_per_atom": 4.9, "centre_eV": -3.93, "lower_mark_eV": -6.1, "upper_mark_eV": -1.2}, "Ta 5d": {"electrons_per_atom": 2.3, "centre_eV": -4.83, "lower_mark_eV": -6.4, "upper_mark_eV": -2.3}, "O 2p": {"electrons_per_atom": 5.0, "centre_eV": -3.64, "lower_mark_eV": -6.1, "upper_mark_eV": -1.5}}, "shares_within_0.3_eV_of_the_valence_band_top_percent": {"O 2p": 51, "Mn 3d": 40, "Ta 5d": 4, "the rest": 5}, "shares_within_0.3_eV_of_the_conduction_band_bottom_percent": {"Mn 3d": 52, "O 2p": 29, "Ta 5d": 11, "the rest": 7}, "shares_of_the_highest_filled_state_percent": {"O 2p": 56, "Mn 3d": 39, "Ta 5d": 1, "the rest": 4}, "shares_of_the_lowest_empty_state_percent": {"Mn 3d": 50, "O 2p": 24, "Ta 5d": 20, "the rest": 5}}, "ground_state": {"method": "r²SCAN+U", "program": "our DFT code", "energy_above_hull_meV_per_atom": 8, "magnetic_order": "antiferromagnetic"}, "notes_on_the_results": {"notes": ["The remaining notes are on the crystal's structure and ground state.", "The crystal lies 8 meV per atom above another structure of this formula, one from the Materials Project in space group P-1.", "The electrons with a U may settle in several states, and this is the lowest that a search found in this cell."]}, "run_times": {"this_property": ["Our DFT code, r²SCAN+U single point with density of states (24 atoms, 120 k-points, 660-point k-mesh for the density of states, spin-polarised): 69 s on 16 vCPUs (AMD EPYC)."]}}